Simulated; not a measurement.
{"formula": "Mg2MnSnO6", "space_group": "R3", "property": "lattice thermal conductivity", "of": {"temperature_K": 600}, "method": {"name": "the phonons' Boltzmann equation with three-phonon, four-phonon and isotope scattering but none by spins, and wave-like tunnelling between branches, on forces from r²SCAN+U", "program": "The DFT code, phono3py 4.13 and FourPhonon 1.3, with our own scripts for the force constants", "known_error": "In our test of r²SCAN near 300 K on 44 crystals that are bonded in three dimensions, it lay typically 13% above single crystals' measured values and 50% above polycrystals', and one in ten was off by a factor of 2. None of those was a metal or a magnet, or held hydrogen."}, "notes": ["The crystal is taken as perfectly ordered, and any mixing of its elements on one kind of site, as in a solid solution, would usually lower the conductivity, and greatly if their masses differ widely.", "The conductivity is a mean over directions, for the perfect lattice as it is at 0 K, whether or not that survives to this temperature.", "The force constants were fitted to the forces in 142 randomly displaced supercells, with Born charges found by perturbation theory with PBEsol+U, on the crystal as relaxed in that, with a U of 3.9 eV on Mn.", "The forces are those of the ferromagnetic state that was calculated, at 0 K. Heat that the spins carry is left out, and so is their scattering of phonons. That scattering would lower the lattice's part, above all where the spins are disordered. In our test at 300 K, MnF₂, MnO and MnTe, and NiO and Fe₂O₃ with a U, came out at 0.7 to 1.4 times their measured conductivities, but Cr₂O₃ at 3.4 times.", "The strongest bonds set the cubic forces' share, which says little of a loosely held atom.", "The carriers' medians are weighted by the heat that each mode carries, and that of the free path needn't be the product of the other two. These medians follow whichever modes still carry the heat, so more scattering can raise them.", "Branches are counted from the lowest at each wavevector.", "The phonons' mesh has 1,089 wavevectors, and a listed mode's share of the heat is that of all its equivalent wavevectors together. The modes nearest Γ also stand for the longer waves that the mesh misses, so their shares, and those of the lowest frequencies, depend on the mesh.", "Tunnelling between branches is in the conductivity, and is left out of the shares of the heat and of the medians.", "An element's sites are numbered in the order in which the structure lists them.", "The heat capacity and the diffusivity too are the vibrations' alone.", "Wavevectors q are in the reciprocal axes of the conventional cell.", "The values leave out spin–orbit coupling.", "The remaining notes are on the crystal's structure and ground state.", "In our tests on oxides, the gap in r²SCAN with a U missed measured ones by 0.5 eV on average, and was about as often too wide as too narrow.", "r²SCAN+U can choose the wrong magnetic order, or give one to a crystal that really has none."], "values": {"conductivity_W_per_m_K": 6.3, "conductivity_by_axis_W_per_m_K": {"a": 6.2, "b": 6.2, "c": 6.5}, "isotopically_pure_conductivity_W_per_m_K": 6.3, "conductivity_in_100_nm_grains_W_per_m_K": 4.4, "conductivity_by_axis_within_one_100_nm_grain_W_per_m_K": {"a": 4.4, "b": 4.4, "c": 4.5}, "frequency_below_which_heat_is_carried_in_100_nm_grains_cm-1": {"50%": 105, "90%": 305}, "percent_of_heat_by_the_lowest_three_branches_in_100_nm_grains": 82, "lattice_thermal_diffusivity_mm2_per_s": 1.7, "isochoric_heat_capacity_MJ_per_m3_K": 3.69, "heat_carriers": {"median_free_path_nm": 33, "median_speed_km_per_s": 4.2, "median_lifetime_ps": 6.7, "percent_of_heat_capacity_that_carries_half_the_heat": 0.47}, "frequency_below_which_heat_is_carried_cm-1": {"50%": 84, "90%": 228}, "percent_of_heat_by_frequency_cm-1": {"0 to 50": 20, "50 to 100": 42, "100 to 150": 25, "150 to 200": 2, "200 to 250": 3, "250 to 300": 2, "300 to 350": 2, "over 350": 5}, "percent_of_heat_by_branch": {"1": 32, "2": 26, "3": 30, "4": 1, "5": 1, "6": 1, "7 to 30": 9}, "modes_that_carry_the_most_heat": [{"branch": 3, "at": "q = (1/11, 0, 0)", "equivalent_wavevectors": 6, "frequency_cm-1": 55, "speed_km_per_s": 7.9, "lifetime_ps": 22, "percent_of_heat": 8.4}, {"branch": 1, "at": "q = (1/11, 0, 1/3)", "equivalent_wavevectors": 6, "frequency_cm-1": 46, "speed_km_per_s": 4.3, "lifetime_ps": 37, "percent_of_heat": 4.3}, {"branch": 3, "at": "q = (0, 0, 1/3)", "equivalent_wavevectors": 2, "frequency_cm-1": 62, "speed_km_per_s": 7.4, "lifetime_ps": 26, "percent_of_heat": 4.1}, {"branch": 1, "at": "q = (1/11, 0, 0)", "equivalent_wavevectors": 6, "frequency_cm-1": 30, "speed_km_per_s": 4.4, "lifetime_ps": 34, "percent_of_heat": 4.0}, {"branch": 2, "at": "q = (1/11, 0, 0)", "equivalent_wavevectors": 6, "frequency_cm-1": 33, "speed_km_per_s": 4.8, "lifetime_ps": 24, "percent_of_heat": 3.4}, {"branch": 1, "at": "q = (0, 1/11, 1/3)", "equivalent_wavevectors": 6, "frequency_cm-1": 46, "speed_km_per_s": 4.2, "lifetime_ps": 25, "percent_of_heat": 2.9}, {"branch": 3, "at": "q = (1/11, 0, 1/3)", "equivalent_wavevectors": 6, "frequency_cm-1": 83, "speed_km_per_s": 7.4, "lifetime_ps": 7.5, "percent_of_heat": 2.6}, {"branch": 2, "at": "q = (0, 1/11, 1/3)", "equivalent_wavevectors": 6, "frequency_cm-1": 49, "speed_km_per_s": 4.6, "lifetime_ps": 17, "percent_of_heat": 2.2}], "heat_capacity_weighted_anharmonic_linewidth_percent_of_frequency": 2.4, "cubic_forces_at_classical_thermal_displacements_percent_of_harmonic": 20, "four_phonon_percent_of_heat_carrying_phonons_scattering": 5, "tunnelling_percent_of_conductivity": 8}, "structure": {"cell": {"a": 5.111, "c": 13.644}, "sites": [["Mg", "3a", 0, 0, 0], ["Mg", "3a", 0, 0, 0.4959], ["Mn", "3a", 0, 0, 0.7028], ["Sn", "3a", 0, 0, 0.2087], ["O", "9b", 0.0383, 0.3402, 0.7721], ["O", "9b", 0.0465, 0.6753, 0.2769]], "relaxed_in": "r²SCAN+U (U = 1.7 eV on Mn)", "starting_structure": "a calculated one from the Alexandria database"}, "ground_state": {"method": "r²SCAN+U", "program": "dft", "energy_above_hull_meV_per_atom": 63, "magnetic_order": "ferromagnetic"}, "notes_on_the_results": {"notes": ["The conductivity would be 5% higher without four-phonon scattering, and unchanged in the relaxation-time approximation.", "Our own correction for the longest sound waves, which phono3py's mesh samples poorly, gives 14% of the conductivity.", "The grains' walls are taken to scatter every phonon. The conductivity in grains includes 0.54 W/(m K) of tunnelling, which was calculated again with the walls' scattering added to the modes' widths. The values by axis within one grain include tunnelling.", "Tunnelling isn't calculated again for the mean values without four-phonon scattering and with one isotope of each element, but is held at 0.53 W/(m K).", "By the fitted force constants, the lowest optical mode at Γ is 217 cm⁻¹, moving the atoms mostly along c, with 42% of its kinetic energy on Sn, 31% on Mg (27% on Mg2), 16% on O (11% on O2) and 10% on Mn; and the lowest mode of the waves that double the cell, at q = (0, 1/2, 1), is 131 cm⁻¹, with 65% of its kinetic energy on Sn and 17% on O. A mode can be low because its atoms are heavy, so these shares needn't show which atom is held most loosely.", "A separate calculation of its harmonic spectrum, by frozen waves, found no imaginary mode at its own wavevectors."]}, "run_times": {"this_property": ["Drawing of randomly displaced supercells: 2 s on 4 vCPUs (AMD EPYC).", "r²SCAN+U single point, 114 runs (spin-polarised): from 6 s (40 atoms, 12 k-points) to 34 s (50 atoms, 16 k-points) on 16 vCPUs, summing to 20 min.", "r²SCAN+U single point, 32 runs (spin-polarised): from 21 s (30 atoms, 12 k-points) to 50 s (40 atoms, 2×2×2 k-mesh) on 4 vCPUs (Intel Xeon), summing to 18 min.", "PBEsol+U single point, 2 runs (10 atoms, spin-polarised): 11 s (98 k-points) and 33 s (432 k-points) on 4 vCPUs (Intel Xeon).", "PBEsol+U relaxation (10 atoms, 98 k-points, spin-polarised, 6 steps): 20 s on 4 vCPUs (Intel Xeon).", "PBEsol+U single point with band energies (10 atoms, 432 k-points, bands at 93 k-points, spin-polarised): 12 s on 16 vCPUs (AMD EPYC).", "PBEsol+U single point with band energies, 3 runs (10 atoms, 432 k-points, spin-polarised): from 37 s (bands at 55 k-points) to 38 s (bands at 15 k-points) on 4 vCPUs (Intel Xeon), summing to 1.9 min.", "PBEsol+U DFPT permittivity and Born charges with their ground state (10 atoms, 162 k-points, further k-points of its own for the field's response, spin-polarised): 51 s on 16 vCPUs (Intel Xeon).", "phono3py and FourPhonon, phonon Boltzmann transport with three-phonon scattering and randomly sampled four-phonon processes, after a fit of force constants to given forces (10 atoms, 1,089 three-phonon q-points): 5.0 min on 16 vCPUs (Intel Xeon).", "Together these used 8.4 vCPU-hours."]}}